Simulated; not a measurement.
{"reaction": "YCp2(NH2) → YCp2 + NH2", "what": "Loss of NH2 from amidobis(cyclopentadienyl)yttrium as a radical, in the gas", "ligands": {"Cp": "cyclopentadienyl", "NH2": "amido"}, "about": "Each species is calculated as one uncharged molecule in vacuum, in its lowest form found, whatever its form in a real solid, liquid or vapour. Molecules are chosen to fill series, and some have never been made.", "series": ["Loss of NH2 from MCp2(NH2) as a radical, in the gas", "Loss of X from YCp2X as a radical, in the gas", "Loss of NH2 from Y(NH2)Z2 as a radical, in the gas"], "method": {"program": "The DFT code, in Gaussian basis sets, with all electrons and scalar relativity (X2C).", "structures": "Shapes, conformers and spins were searched with the learned potential OrbMol-v2. The lowest few of each spin were then relaxed in PBE0-D3(BJ), which also gave the harmonic vibrations. That used x2c-TZVPPall on C and H, and the energies' basis on other atoms.", "energies": "Single points on those structures, each with a search for lower electronic states, in x2c-TZVPPall (quadruple zeta from K on) with added diffuse functions, and with no counterpoise correction. Open shells are unrestricted, and so is a singlet where that lowers it. Each species has the spin that is lowest in ωB97M-V, which is the main method. ωB97M(2) is a double hybrid. Its second-order term can fail badly for a partly filled d shell, above all in the first row.", "CCSD(T)": "On restricted Hartree–Fock orbitals, in x2c-TZVPPall, plus MP2's change on going to x2c-QZVPPall with added diffuse functions. Hf to Hg instead have cc-pwCVTZ-PP and cc-pwCVQZ-PP, with core potentials. The valence is correlated, with any shells just under it, and the rest is frozen. It isn't extrapolated to a complete basis.", "thermal_terms": "An ideal gas at 1 bar, of rigid rotors with PBE0-D3(BJ)'s unscaled harmonic vibrations. The entropy of modes under about 100 cm⁻¹ is damped by Grimme's formula. Only one conformer counts, so entropies and free energies of floppy molecules are rough. All the methods share these terms, and the spin–orbit shift.", "charges_and_bond_orders": "Intrinsic charges and spin populations come from the DFT code's own form of intrinsic atomic orbitals, and bond orders are Wiberg–Mayer indices in similar orbitals.", "spin_orbit_coupling": "Its shift is that of self-consistent two-component PBE0, in a triple-zeta basis with spin–orbit core potentials on heavy atoms. A light degenerate radical has its first-order lowering instead, and a free F, Cl or Br atom has its hydride's shift plus that lowering (an atom's from the DFT code's built-in PBE atom)."}, "check_against_measurements": "This reaction counts as unchecked, as the check had too few cases like it. On 30 measured transition metals' bond enthalpies (nearly all to F, Cl or methyl, and none of them to Zr or Hf), ωB97M-V is off by a mean of 18 kJ/mol (4.8%), and passes the marks that were set beforehand.", "check_of_the_search": "Of 139 random reactions that were searched again, with 2.5 times the effort and other random starts, 0 of 263 species and 2 of 32 saddles came out over 4 kJ/mol lower. The largest fall in a barrier was 41 kJ/mol (13%). The reaction enthalpies moved by a mean of 0.1 kJ/mol (0.04%). That leaves out 1 whose repeat hadn't ended.", "doubts": ["Some of these results are doubtful; see the notes after them."], "products_less_reactants": {"enthalpy_at_298_K_kJ_per_mol": {"ωB97M-V": 427.5, "PBE0-D3(BJ)": 406.8, "r²SCAN-D4": 404.8, "ωB97M(2)": 417.9, "CCSD(T)": 421.3}, "agreement": "The 5 values agree on its sign. They span 23 kJ/mol, or 5% of ωB97M-V's.", "its_parts_kJ_per_mol": {"ωB97M-V electronic energy": 438.4, "spin–orbit shift": 0.0, "PBE0-D3(BJ) zero-point energy": -14.3, "heating to 298 K": 3.4}, "PBE0-D3(BJ)_entropy_at_298_K_J_per_mol_K": 164, "ωB97M-V_Gibbs_energy_at_1_bar_kJ_per_mol": {"298 K": 379, "500 K": 345, "700 K": 312}, "D3(BJ)_dispersion's_part_of_PBE0's_value_kJ_per_mol": 8.5}, "the_broken_bond_in_PBE0-D3(BJ)": {"ligand": "NH2", "distances_Å": {"Y–N": 2.149}, "bond_order": 1.0, "relaxed_force_constant_N_per_m": 231, "ligand's_intrinsic_charge_e": -0.4, "ligand's_Bader_charge_e": -0.69, "electronic_energy_to_part_the_unrelaxed_fragments_kJ_per_mol": 420, "their_relaxation_afterwards_kJ_per_mol": {"the rest": -1, "the ligand": -1}}, "ceilings_on_the_rate": {"method": "A rough ceiling, as no path was searched: the equilibrium constant, times the rate at which the two products would rejoin if every collision of hard spheres 5 Å across did so, and at most kT/h. A barrier to rejoining, a change of spin or the need to line up makes the real rate lower, perhaps by powers of ten. It's the forward rate alone, in the high-pressure limit, so a small molecule at a reactor's pressure can be far slower, and a surface far faster. The rates aren't checked against measurements, and an error of 10 kJ/mol changes one 8-fold at 300 °C. The methods share their entropies, whose error can be tenfold too, and isn't in the spread.", "200 °C": {"log10_of_the_rate_per_s": {"ωB97M-V": -28.6, "PBE0-D3(BJ)": -26.3, "r²SCAN-D4": -26.1, "ωB97M(2)": -27.5, "CCSD(T)": -27.9}, "spread_across_methods_in_powers_of_ten": 2.5, "in_ωB97M-V": {"set_by": "the products' parting", "ΔH_kJ_per_mol": 426, "log10_of_the_prefactor_of_exp(−ΔH/RT)_per_s": 18.4}}, "300 °C": {"log10_of_the_rate_per_s": {"ωB97M-V": -20.4, "PBE0-D3(BJ)": -18.5, "r²SCAN-D4": -18.3, "ωB97M(2)": -19.5, "CCSD(T)": -19.8}, "spread_across_methods_in_powers_of_ten": 2.1, "in_ωB97M-V": {"set_by": "the products' parting", "ΔH_kJ_per_mol": 425, "log10_of_the_prefactor_of_exp(−ΔH/RT)_per_s": 18.3}}, "400 °C": {"log10_of_the_rate_per_s": {"ωB97M-V": -14.6, "PBE0-D3(BJ)": -13.0, "r²SCAN-D4": -12.9, "ωB97M(2)": -13.9, "CCSD(T)": -14.2}, "spread_across_methods_in_powers_of_ten": 1.8, "in_ωB97M-V": {"set_by": "the products' parting", "ΔH_kJ_per_mol": 424, "log10_of_the_prefactor_of_exp(−ΔH/RT)_per_s": 18.2}}}, "species": [{"species": "YCp2(NH2)", "name": "amidobis(cyclopentadienyl)yttrium", "formula": "C10H12NY", "spin": "singlet", "starts_relaxed": {"by the learned potential": 32, "by DFT, until clearly higher": 2}, "in_PBE0-D3(BJ)": {"bonds_to_the_centre": [{"ligand": "Cp", "count": 2, "binds": "by 5 of its 5 possible donor atoms", "distances_Å": {"Y–C": [2.632, 2.633, 2.636, 2.636, 2.641]}, "sum_of_those_bonds'_orders": 0.99, "ligand's_intrinsic_charge_e": -0.43}, {"ligand": "NH2", "count": 1, "distances_Å": {"Y–N": 2.149}, "bond_order": 1.0, "relaxed_force_constant_N_per_m": 231, "ligand's_intrinsic_charge_e": -0.4}], "angles_degrees": {"Cp–Y–Cp": [137], "Cp–Y–N": [111]}, "centre's_charge_e": {"intrinsic": 1.26, "Bader": 2.0}, "dipole_moment_D": 0.34, "highest_filled_level_eV": -6.39, "orbital_gap_eV": 5.27, "zero_point_energy_kJ_per_mol": 503.7, "entropy_at_298_K_J_per_mol_K": 456, "strongest_harmonic_infrared_bands_[cm⁻¹,km/mol]": [[513, 112], [542, 94], [790, 378], [1038, 72], [1546, 55]], "atoms_Å": "Y 0.000 0.000 0.000; C -2.191 1.326 -0.610; C -1.637 0.926 -1.848; C -0.430 1.627 -2.029; C -0.236 2.461 -0.905; C -1.330 2.282 -0.035; H -3.130 0.986 -0.195; H -2.063 0.209 -2.533; H 0.231 1.542 -2.879; H 0.589 3.143 -0.754; H -1.483 2.789 0.906; C -0.398 -0.931 2.433; C 0.689 -1.673 1.920; C 1.781 -0.797 1.771; C 1.370 0.489 2.191; C 0.027 0.401 2.610; H -1.374 -1.324 2.680; H 0.683 -2.726 1.683; H 2.761 -1.063 1.403; H 1.987 1.376 2.221; H -0.570 1.211 3.001; N 0.644 -1.504 -1.393; H 1.176 -2.339 -1.186; H 0.475 -1.514 -2.391"}}, {"species": "YCp2", "name": "bis(cyclopentadienyl)yttrium", "formula": "C10H10Y", "spin": "doublet", "⟨S²⟩_in_ωB97M-V": 0.751, "starts_relaxed": {"by the learned potential": 32, "by DFT, until clearly higher": 3}, "in_PBE0-D3(BJ)": {"bonds_to_the_centre": [{"ligand": "Cp", "count": 2, "binds": "by 5 of its 5 possible donor atoms", "distances_Å": {"Y–C": [2.611, 2.612, 2.614, 2.622, 2.627]}, "sum_of_those_bonds'_orders": 1.11, "ligand's_intrinsic_charge_e": -0.4}], "angles_degrees": {"Cp–Y–Cp": [136]}, "centre's_charge_e": {"intrinsic": 0.79, "Bader": 1.38}, "centre's_intrinsic_spin_population": 0.97, "dipole_moment_D": 0.14, "highest_filled_level_eV": -3.43, "orbital_gap_eV": 1.95, "zero_point_energy_kJ_per_mol": 439.0, "entropy_at_298_K_J_per_mol_K": 425, "strongest_harmonic_infrared_bands_[cm⁻¹,km/mol]": [[788, 168], [795, 180], [851, 52], [1038, 49], [3229, 101]], "atoms_Å": "Y 0.000 0.000 0.000; C 0.299 0.209 -2.585; C 0.656 -1.117 -2.268; C 1.850 -1.074 -1.516; C 2.226 0.276 -1.367; C 1.263 1.071 -2.023; H -0.562 0.514 -3.163; H 0.127 -2.008 -2.573; H 2.388 -1.929 -1.133; H 3.102 0.641 -0.851; H 1.276 2.148 -2.100; C -2.515 0.608 -0.362; C -2.476 -0.087 0.864; C -1.775 0.711 1.792; C -1.385 1.902 1.142; C -1.846 1.837 -0.189; H -2.990 0.266 -1.269; H -2.919 -1.052 1.060; H -1.582 0.462 2.825; H -0.852 2.728 1.589; H -1.716 2.599 -0.943"}}, {"species": "NH2", "name": "aminyl radical", "formula": "H2N", "smiles": "[NH2]", "spin": "doublet", "⟨S²⟩_in_ωB97M-V": 0.753}], "notes_on_the_results": {"doubts": ["The DFT code warned of YCp2 in CCSD(T) (large singles), so that method's value is less sure."]}, "run_times": ["search over shapes, conformers and spins, with the learned potential OrbMol-v2, 3 runs (3 to 24 atoms): 13 to 143 s each on 4 vCPUs (AMD EPYC).", "PBE0-D3(BJ) relaxations and vibrations, in the DFT code (24 atoms): 176 s on 16 vCPUs (AMD EPYC).", "single points in four functionals, with PBE0's charges and bond orders, in the DFT code (24 atoms): 99 s on 16 vCPUs (AMD EPYC).", "PBE0-D3(BJ) relaxations and vibrations, in the DFT code (21 atoms): 814 s on 8 vCPUs (AMD EPYC).", "single points in four functionals, with PBE0's charges and bond orders, in the DFT code (21 atoms): 491 s on 8 vCPUs (AMD EPYC).", "PBE0-D3(BJ) relaxations and vibrations, in the DFT code (3 atoms): 11 s on 4 vCPUs (AMD EPYC).", "single points in four functionals, with PBE0's charges and bond orders, in the DFT code (3 atoms): 13 s on 4 vCPUs (AMD EPYC).", "PBE0 single points without and with spin–orbit coupling, in the DFT code, 2 runs (21 to 24 atoms): 21 to 301 s each on 8 vCPUs (AMD EPYC).", "CCSD(T) in a triple-zeta basis, and MP2 in a quadruple-zeta one, in the DFT code (24 atoms): 36 s on one H100.", "CCSD(T) in a triple-zeta basis, and MP2 in a quadruple-zeta one, in the DFT code (21 atoms): 146 s on one H200.", "PBE0 single points without and with spin–orbit coupling, in the DFT code (3 atoms): 6 s on 4 vCPUs (AMD EPYC).", "CCSD(T) in a triple-zeta basis, and MP2 in a quadruple-zeta one, in the DFT code (3 atoms): 6 s on 4 vCPUs (AMD EPYC).", "PBE0-D3(BJ) single points of the two unrelaxed fragments, in the DFT code (21 atoms): 26 s on 8 vCPUs (AMD EPYC)."]}